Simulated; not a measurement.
{"formula": "LiLa2MoO6", "space_group": "P2_1/c", "property": "effective masses", "method": {"name": "r²SCAN+U without spin–orbit coupling or phonons, as the bare bands' conductivity masses, averaged over each edge's carriers at 300 K", "program": "The DFT code and BoltzTraP2 26.3.1"}, "notes": ["A carrier's mass is the harmonic mean over directions.", "The distance to the next band is the least at one k-point, among the states within 0.1 eV of the edge.", "A density-of-states mass is that of one band with both spins which would hold as many carriers.", "The moments are held in their order, which a real crystal may have lost at 300 K. Another order, even of nearly the same energy, can halve or double a heavy mass.", "These masses can depend strongly on the U, and with the same U two codes differed by a quarter in one of our tests. Real carriers in such a crystal may hop as small polarons, which are left out.", "Coordinates of k are in the reciprocal axes of the conventional cell.", "The remaining notes are on the crystal's structure and ground state.", "The gap in r²SCAN+U may be too narrow, but a U on Mo or W can also open a gap in a crystal that is really a metal.", "r²SCAN+U can choose the wrong magnetic order, or give one to a crystal that really has none.", "A U can give moments to a compound with one d electron that really has none, as it does the metal SrVO₃, and VO₂, whose ions really pair."], "caution": "Some of these results are doubtful; see the notes after them.", "values": {"electron_mass_mₑ": 2.9, "electron_masses_by_direction_mₑ": {"along b": 1.3, "at 3° from c": 4.9, "at 3° from the normal to the bc plane": 29}, "electron_density_of_states_mass_mₑ": 2.9, "effective_density_of_conduction_states_at_300_K_per_cm3": 1.2e+20, "conduction_bottom_at": "zone-boundary point k = (0.5, 0, 0)", "distance_to_the_next_conduction_band_of_its_spin_eV": 0.0, "distance_to_the_conduction_bottom_of_the_other_spin_eV": 0.46, "hole_mass_mₑ": 9.7, "hole_masses_by_direction_mₑ": {"at 13° from c": 6.8, "along b": 9.6, "at 13° from the normal to the bc plane": 18}, "hole_density_of_states_mass_mₑ": 6.9, "effective_density_of_valence_states_at_300_K_per_cm3": 4.6e+20, "valence_top_at": "near k = (0.2, 0, −0.07)", "distance_to_the_next_valence_band_of_its_spin_eV": 0.0, "distance_to_the_valence_top_of_the_other_spin_eV": 1.76}, "structure": {"cell": {"a": 5.585, "b": 5.666, "c": 9.655, "beta": 124.3}, "sites": [["Li", "2a", 0, 0, 0], ["La", "4e", 0.2359, 0.0512, 0.7445], ["Mo", "2d", 0.5, 0, 0.5], ["O", "4e", 0.1636, 0.1939, 0.4541], ["O", "4e", 0.269, 0.7228, 0.4537], ["O", "4e", 0.3444, 0.0242, 0.2562]], "relaxed_in": "r²SCAN+U (U = 2.7 eV on Mo)", "starting_structure": "a measured one from the Crystallography Open Database"}, "ground_state": {"method": "r²SCAN+U", "program": "dft", "energy_above_hull_meV_per_atom": 0, "magnetic_order": "ferromagnetic"}, "notes_on_the_results": {"on_the_method": {"known_error": "We have no test on magnets or on bands as narrow as its holes', whose masses depend strongly on the functional and the U, and whose real carriers often hop as small polarons."}}, "run_times": {"this_property": ["r²SCAN+U single point with band energies, 6 runs (20 atoms, 160 k-points, spin-polarised): from 21 s (bands at 1 k-point) to 56 s (bands at 276 k-points) on 16 vCPUs (AMD EPYC), summing to 4.2 min.", "BoltzTraP2, band interpolation and Boltzmann transport (20 atoms, 7 bands, 567 irreducible k-points): 7 s on 4 vCPUs (AMD EPYC).", "Together these used 68 vCPU-minutes."]}}